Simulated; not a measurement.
{"formula": "Li2MgBr4", "space_group": "Cmmm", "property": "point defect", "of": {"defect": "Br vacancy", "site": ["Br", "4g", 0.2615, 0, 0]}, "method": {"name": "DD-RSH-CAM supercell at one k-point, with the atoms held where r²SCAN left them after a search in PBEsol, and corrected for its size", "program": "VASP 6.6.1, with our DFT code for the band gap and the permittivities, and pydefect 0.10.1 for the correction", "known_error": "Seven anion vacancies' levels were 0.2 eV from measured ones on average."}, "notes": ["A charge more negative than −1 would be unusual for this defect, and isn't counted.", "The remaining notes are on the crystal's structure and ground state.", "The gap of a halide in r²SCAN is typically 25 to 35% too narrow, by our tests."], "caution": "Some of these results are doubtful; see the notes after them.", "structure": {"cell": {"a": 7.791, "b": 11.025, "c": 3.864}, "sites": [["Li", "4e", 0.25, 0.25, 0], ["Mg", "2c", 0.5, 0, 0.5], ["Br", "4g", 0.2615, 0, 0], ["Br", "4j", 0, 0.2579, 0.5]], "relaxed_in": "r²SCAN", "starting_structure": "a calculated one from the Materials Project"}, "values": {"host_band_gap_eV": 7.46, "stable_charges": [1, -1], "further_charges_may_be_stable": true, "transition_levels": [{"charges": "+1/-1", "above_valence_band_eV": 5.57, "below_conduction_band_eV": 1.89}]}, "ground_state": {"method": "r²SCAN", "program": "our DFT code", "energy_above_hull_meV_per_atom": 2, "magnetic_order": "none"}, "notes_on_the_results": {"notes": ["Charges from +1 to −3 were calculated, in a supercell of 56 atoms whose images lie 11.0 Å apart. There, at one mean-value k-point, away from Γ, VASP relaxed 15 defect structures with PBEsol, and then, with r²SCAN, the best at each charge that the defect held. A relaxation stops, often at its first step in the second functional, once it is predicted to gain under 4 meV more in the first or 8 meV in the second, and that gain is counted. One that runs out of steps may have up to 50 meV left. The size correction (after Kumagai and Oba) uses a static permittivity of 9.3 to 10.4 by axis. Of two sites it is on the one that is lowest at a charge of +1, by 0.03 eV in PBEsol. Its other charges were started only there, and on another site its levels may differ.", "VASP then ran DD-RSH-CAM on five of the defect's structures and on the perfect cell, with the atoms held. Those are the states that were stable in r²SCAN or might become so, and the hybrid hasn't tested any other charge. The valence-band top is the perfect cell's highest level, moved by r²SCAN's step from its k-point to the true top, and the gap of 7.5 eV is DD-RSH-CAM's by our DFT code. DD-RSH-CAM's share of exact exchange falls from 100% at short range to 32% at long range, which is the inverse of the crystal's electronic permittivity, and is half way between at 0.4 Å.", "As the Fermi level rises through the gap, the defect's charge seems to go from +1 to −1, then −3. (+1/−1) lies 5.57 eV above the valence-band top and 1.89 eV below the conduction-band bottom. It takes more than one electron at once, but there the charge 0 lies 0.04 eV higher, so near that a negative U isn't shown. (−1/−3) isn't settled, and came out 7.02 eV above the valence-band top and 0.44 eV below the conduction-band bottom. It takes more than one electron at once (negative U), and there the charge −2 lies 0.10 eV higher.", "Counting from the valence-band top, the study from r²SCAN's energies, in HSE06's gap of 5.8 eV, has (+1/0) at 4.48 eV; (0/−1) at 4.59 eV. That puts (+1/0) 1.32 eV and (0/−1) 1.22 eV below HSE06's conduction-band bottom.", "At a charge of +1, its 2 nearest Mg (at first 2.68 Å away) move about 0.35 Å outwards, and its 2 nearest Li (at first 2.76 Å away) move about 0.25 Å outwards. At a charge of −1, its 2 nearest Mg (at first 2.68 Å away) move about 0.6 Å inwards, and its 2 nearest Li (at first 2.76 Å away) move about 0.1 Å inwards. At a charge of −3, one Mg atom nearby moves 2.5 Å, into the empty site, and then has 3 Li at 2.76 to 2.96 Å and 1 Mg at 2.88 Å.", "At a charge of −3 the defect has more electrons than its kind usually holds. The extra electrons may be trapped on the host's atoms beside it, and no run shows whether they would be lower if trapped far away.", "At a charge of −3 it has in effect become Mg on Br's site beside a vacancy of Mg. No barrier to that change was calculated, so a plain vacancy may persist, with other levels. Only the nearest neighbours are listed, so longer bonds may be left out.", "The remaining notes are on the crystal's structure and ground state.", "Learned potentials relaxed some other structures of this formula and put them higher, and DFT didn't calculate them, so one may still be lower."]}, "run_times": {"this_property": ["Our DFT code, r²SCAN DFPT permittivity and Born charges with their ground state (7 atoms, 54 k-points, further k-points of its own for the field's response): 16 s on 4 vCPUs (AMD EPYC).", "Our DFT code, RPA@r²SCAN dielectric matrix at one q-point with its ground state (7 atoms, 2 k-points, 692 empty bands, 150 eV screening cutoff): 10 s on 16 vCPUs (Intel Xeon).", "Our DFT code, DD-RSH-CAM single point (7 atoms, 45 k-points): 27 s on 16 vCPUs (Intel Xeon).", "Our DFT code, DD-RSH-CAM's screened stand-in single point with band energies (7 atoms, 45 k-points, bands at 1 k-point): 19 s on 16 vCPUs (Intel Xeon).", "Our DFT code, r²SCAN single point (7 atoms, 54 k-points): 5 s on 4 vCPUs (Intel Xeon).", "Our DFT code, HSE06 single point with band energies (7 atoms, 45 k-points, bands at 1 k-point): 10 s on 16 vCPUs (Intel Xeon).", "Our DFT code, r²SCAN single point with band energies (7 atoms, 128 k-points, bands at 4 k-points): 6 s on 4 vCPUs (Intel Xeon).", "Our DFT code, r²SCAN DFPT Γ-point phonons, permittivity and Born charges with their ground state (7 atoms, 54 k-points, further k-points of its own for the field's response): 15 s on 16 vCPUs (AMD EPYC).", "pydefect, finite-size charge corrections, 20 runs: 2 to 3 s each on 4 vCPUs, summing to 44 s.", "Its runs, timed or not, include those on the perfect crystal, and the semilocal search for the defect's structures."]}}